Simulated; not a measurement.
{"formula": "CrFe7", "space_group": "I4/mmm", "property": "relaxed structure and formation energy", "method": {"name": "r²SCAN", "program": "dft", "known_error": "On magnetic metals in our tests, it missed measured formation enthalpies by 0.08 eV per atom and volumes by 2% on average. Its competing phases and elements may have used any of our builds. Put on one zero, their energies agreed within 0.13 meV per atom in nine of ten, but about one magnetic run in fifty ended in another state."}, "notes": ["A learned potential took the relaxation's first steps, and DFT finished it. No distortion of lower symmetry was looked for, except any that an order of spins or orbitals brings, so the crystal may be unstable against one.", "The hull is built from a list of measured and predicted phases of these elements, in the same method. Most of those were relaxed by a learned potential and then loosely by DFT, which in a few left the potential's cell as it was.", "In our tests the cohesive energies of 22 transition metals missed by 0.4 eV per atom on average, and a compound carries its elements' errors in proportion.", "The states at the Fermi level are averaged over about 0.1 eV.", "A label such as Fe1 counts that element's sites, in the structure's order.", "The formation energy is relative to antiferromagnetic bcc Cr and ferromagnetic bcc Fe.", "Our list of phases has no other structure of this formula, so none was compared.", "r²SCAN puts the magnetic metals Cr, Fe and Co too low in energy beside many of their compounds, so one that has been made can seem unstable, most of all where that element is among its competing phases. In our tests, the formation energies of CoSb, Co₂P, Zr₂Co, HfCo₂, FeGe, FeSi and Cr₃Si lay about 0.1 to 0.2 eV per atom above measured ones, but those of Pt's alloys with Cr or Fe (CrPt₃, FePt, FePt₃ and Fe₃Pt) lay about as far below.", "r²SCAN can give a metal moments that are too large, or that the real one lacks, and can choose the wrong order."], "structure": {"cell": {"a": 4.043, "c": 11.505}, "sites": [["Cr", "2a", 0, 0, 0], ["Fe", "2b", 0, 0, 0.5], ["Fe", "4e", 0, 0, 0.251], ["Fe", "8g", 0, 0.5, 0.1267]], "relaxed_in": "r²SCAN", "before_relaxation": {"source": "a calculated one from the Alexandria database", "space_group": "I4/mmm", "cell": {"a": 4.01, "c": 11.414}, "sites": [["Cr", "2a", 0, 0, 0], ["Fe", "2b", 0, 0, 0.5], ["Fe", "4e", 0, 0, 0.2505], ["Fe", "8g", 0, 0.5, 0.1249]]}}, "values": {"formation_energy_eV_per_atom": 0.031, "energy_above_hull_meV_per_atom": 31, "cohesive_energy_eV_per_atom": 4.49, "band_gap_eV": 0.0, "states_at_fermi_level_per_eV_per_atom": 0.5, "unenhanced_sommerfeld_coefficient_mJ_per_K2_per_mol_of_atoms": 1.18, "density_g_per_cm3": 7.82, "volume_Å3_per_atom": 11.76, "magnetic_order": "ferrimagnetic", "kind_of_order_is_decided_in_this_method": true, "net_moment_μB_per_formula_unit": 14.8, "dimensions_of_bonding": 3, "is_polar": false, "nearest_neighbours_Å": {"Fe–Fe": 2.46, "Cr–Fe": 2.49}, "neighbours": {"Cr": "14 Fe (8 at 2.49, 4 at 2.86 and 2 at 2.89 Å)", "Fe1": "10 Fe (8 at 2.49 and 2 at 2.86 Å) and 4 Cr at 2.86 Å", "Fe2": "13 Fe (4 at 2.46, 4 at 2.48 and 5 at 2.86 Å) and 1 Cr at 2.89 Å", "Fe3": "12 Fe (6 at 2.46 to 2.49 and 6 at 2.84 to 2.91 Å) and 2 Cr at 2.49 Å"}, "lowest_mixture_of_other_formulas": [{"formula": "Fe", "share_of_atoms": 0.875}, {"formula": "Cr", "share_of_atoms": 0.125}], "energy_above_that_mixture_meV_per_atom": 31}, "notes_on_the_results": {"notes": ["The relaxed crystal is itself among the listed phases, one from Alexandria."]}, "run_times": {"relaxation_and_ground_state": ["The learned potential PET-OMat, first guess at the structure, which DFT may not use (8 atoms): 9 s on 4 vCPUs (AMD EPYC).", "r²SCAN single point, 2 runs (8 atoms, spin-polarised): 1.8 min (100 k-points) and 3.9 min (512 k-points, light settings) on 4 vCPUs (AMD EPYC).", "r²SCAN relaxation, 3 runs (spin-polarised): from 13 s (8 atoms, 400 k-points, 6 steps) to 35 s (16 atoms, 200 k-points, 10 steps) on 16 vCPUs, summing to 74 s.", "r²SCAN single point, 40 runs: from 9 s (8 atoms, 512 k-points, light settings) to 69 s (8 atoms, 512 k-points, spin-polarised, light settings) on 4 vCPUs (AMD EPYC), summing to 18 min.", "r²SCAN single point, 16 runs (16 atoms, spin-polarised): from 13 s to 49 s (both of those: 256 k-points, light settings) on 16 vCPUs, summing to 5.7 min.", "r²SCAN single point with band energies (8 atoms, 864 k-points, bands at 187 k-points, spin-polarised): 19 s on 16 vCPUs (AMD EPYC).", "Together these used 3.5 vCPU-hours."]}}